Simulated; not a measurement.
{"title": "Diffusion of Ti through CuAl₂, by Al vacancies", "series": ["Guests in CuAl₂, on the Al site", "Ti in intermetallic compounds, on a host atom's site"], "method": "Plane-wave PAW DFT in our DFT code, in a neutral periodic cell of the ideal crystal, of fixed size, at 0 K, with no zero-point energy or spin–orbit coupling. The learned potential PET-MAD-S 1.6 proposed starting structures, and gives none of the values. r²SCAN relaxed them with quicker settings: a 2×2×2 k-mesh, a smearing of 0.2 eV, coarser grids, larger cores for a host's late metals, and plane waves that fade out around 390 eV. r²SCAN's energies are single points at those structures, on a 6×6×5 mesh (interpolated from a coarser one) with that cutoff at 450 eV and a search for lower electronic and magnetic states, and are extrapolated from a smearing of 0.1 eV to none. PBEsol, RPBE and optB86b-vdW gave single points on the coarse mesh, with spin only where r²SCAN has moments and with those structures stretched to each one's own lattice, and take r²SCAN's correction for the mesh.", "search": "The potential found 19 forms and tried 110 paths between them. r²SCAN then made 17 relaxations, screened the saddles that could matter by single points, and made 8 climbing-image elastic bands, from bent starts. No saddle's vibrations were calculated. The search allows one vacancy, within 5.6 Å of the guest, and at most one host atom on a wrong site, so it leaves out clusters of vacancies. This is diffusion through the perfect lattice, while in a real film grain boundaries are often much faster.", "definitions": "The migration barrier is the highest saddle of the lowest path found on which the guest can travel without end, over the defect's lowest form. The pair has to travel as a whole, so the vacancy must also get round the guest, or leave it and come back. A binding energy is positive where the two attract. The activation energies are the highest saddle over the lone guest on its site, with and without the cost of making the vacancy, and hold at low temperature while few guests are paired. But where a vacancy costs less than the binding energy, most guests on these sites are paired in equilibrium, so the one with equilibrium vacancies counts from the pair, and equals the migration barrier. Clusters aren't allowed for. A guest that prefers another sort of site has to pay that difference too. A removed host atom goes to a reservoir at either of two limits. Each is where the host meets that pure element (face-centred cubic Cu; face-centred cubic Al) or, if that comes first, where the other element's vacancies cost nothing. Each method has its own limits, which are named as in r²SCAN. These are outer bounds, which ignore antisites, the host's other compounds and any that the guest would form. A relaxation volume is by how much the defect would swell the crystal at a fixed shape (which the bulk modulus also assumes), and directions are on the conventional cell's three axes.", "known_errors": "Against measurements, the main method's activation energies with equilibrium vacancies, taken at a pure element's chemical potential or midway between the two and not at these records' narrower limits, were 51% off on average (2.25 eV, and at worst 101% too high, for Mo in MoSi₂) for 10 cases in TiC, ZrC, NbC, NiAl, MoSi₂, TiSi₂, CoSi₂ and TiN, and 9 were too high. That misses our mark for the values. The other functionals erred alike. The cell's size and the search's limits explain a part. The rest, which wasn't tested, is probably that real samples are off stoichiometry, and diffuse by clusters of defects or along boundaries. So diffusion in a real film may be many decades faster. The barrier wasn't checked apart from the other terms. In tests, a final mesh 1.6 times as dense moved 9 barriers by 0.01 eV on average (0.4% of their size, and 0.03 eV at most), and 21 vacancies' formation energies by 0.03 eV on average (1.4% of their size, and 0.13 eV at most). Cells of twice the size moved 14 barriers by 0.09 eV on average (3.0% of their size, and 0.39 eV at most), and 12 vacancies' formation energies by 0.07 eV on average (2.3% of their size, and 0.29 eV at most). VASP in our DFT code's place moved 7 barriers by 0.01 eV on average (0.3% of their size, and 0.02 eV at most), and 4 vacancies' formation energies by 0.01 eV on average (0.3% of their size, and 0.02 eV at most). The search can miss a lower path or form. Of 53 routes that a test searched again, twice as hard and with other potentials, 4 ended with a saddle or a resting form over 0.1 eV lower, and 2 with one that much higher, by up to 23% of the barrier. Binding energies are less sure in proportion. The denser mesh moved 7 of them by 0.03 eV on average (9% of their size, and 0.06 eV at most), and the larger cells moved 10 by 0.04 eV (10%, and 0.14 eV at most).", "host": {"name": "CuAl₂", "structure": "the θ phase", "space_group": "I4/mcm (140)", "r²SCAN lattice constants, Å": [6.001, 6.001, 4.801], "r²SCAN bulk modulus, GPa": 114, "supercell": "96 sites, at least 12 Å from their images", "formation energy, eV per atom": {"r²SCAN": -0.16, "PBEsol": -0.17, "RPBE": -0.15, "optB86b-vdW": -0.16}, "r²SCAN mean Bader charges, e": {"Cu": -2.1, "Al": 1.06}, "r²SCAN chemical potentials, in eV from the pure elements'": {"Cu-rich": {"Cu": 0.0, "Al": -0.24}, "Al-rich": {"Cu": -0.48, "Al": 0.0}}}, "values": {"migration barrier, eV": {"r²SCAN": 1.45, "PBEsol": 1.39, "RPBE": 1.33, "optB86b-vdW": 1.31}, "vacancy's formation energy, eV": {"against pure Al": {"r²SCAN": 1.32, "PBEsol": 1.5, "RPBE": 1.3, "optB86b-vdW": 1.39}, "Cu-rich": {"r²SCAN": 1.09, "PBEsol": 1.24, "RPBE": 1.07, "optB86b-vdW": 1.16}, "Al-rich": {"r²SCAN": 1.32, "PBEsol": 1.5, "RPBE": 1.3, "optB86b-vdW": 1.39}}, "activation energy with equilibrium vacancies, eV": {"Cu-rich": {"r²SCAN": 1.74, "PBEsol": 1.86, "RPBE": 1.67, "optB86b-vdW": 1.74}, "Al-rich": {"r²SCAN": 1.98, "PBEsol": 2.12, "RPBE": 1.9, "optB86b-vdW": 1.98}}, "binding energy of the lowest pair, eV": {"r²SCAN": 0.79, "PBEsol": 0.77, "RPBE": 0.73, "optB86b-vdW": 0.72}, "activation energy at a fixed concentration of vacancies, eV": {"r²SCAN": 0.66, "PBEsol": 0.62, "RPBE": 0.6, "optB86b-vdW": 0.59}, "r²SCAN binding energy of a pair 4.88 Å apart, partly with the quicker settings, eV": 0.06, "the path's highest hop that moves the guest": {"in which": "the guest moves 2.54 Å", "its top over the lowest pair, eV": {"r²SCAN": 1.45, "PBEsol": 1.32, "RPBE": 1.29, "optB86b-vdW": 1.28}}, "directions": "That barrier is for travel within the (1 1 0) plane or any equivalent. A vacancy that goes further than 5.6 Å from the guest wasn't tried, and might open more directions at that barrier.", "migration barrier in all three dimensions (an upper bound), eV": {"r²SCAN": 2.64, "PBEsol": 2.67, "RPBE": 2.36, "optB86b-vdW": 2.5}, "agreement": "r²SCAN, PBEsol, RPBE and optB86b-vdW put the migration barrier from 1.31 to 1.45 eV, a spread of 10% of r²SCAN's value."}, "rates": {"about": "Each is log₁₀ of a rate in s⁻¹, as ν exp(−E/kT) with that functional's energy. ν is 3.3 THz, the frequency in a sine-shaped well of the limiting hop's r²SCAN height, length and mass. That leaves out the entropy and the number of equivalent hops, which can add two or more decades, and an error of 0.1 eV is 0.75 decades at 400 °C.", "one pair's passages over the highest saddle": {"100 °C": {"r²SCAN": -7.0, "PBEsol": -6.3, "RPBE": -5.5, "optB86b-vdW": -5.2}, "400 °C": {"r²SCAN": 1.7, "PBEsol": 2.1, "RPBE": 2.5, "optB86b-vdW": 2.7}, "800 °C": {"r²SCAN": 5.7, "PBEsol": 6.0, "RPBE": 6.3, "optB86b-vdW": 6.4}}}, "the lowest form, in r²SCAN": {"form": "The guest lies off the sites, 1.31 Å from the nearest. Empty sites: Al (1.3 Å from the guest), Al (1.4 Å from the guest).", "guest's nearest atoms' distances, Å": {"Al": [2.8, 2.8, 2.81, 2.81, 2.94, 2.94, 3.55, 3.55, 3.63, 3.63], "Cu": [3.15, 3.15, 3.16, 3.16, 3.2, 3.21, 3.21, 3.21]}, "guest's Bader charge, e": 1.2, "guest's Bader volume, Å³": 13.4, "guest's moment, μB": 0.0, "relaxation volume, Å³": -10.1, "atoms around the guest (x y z from it, Å)": "Al -0.98 -0.93 -2.45; Al 0.93 0.98 -2.45; Al -0.98 -0.93 2.46; Al 0.93 0.98 2.46; Al 2.05 2.10 0.00; Al -2.11 -2.05 0.00; Cu 2.92 0.06 -1.18; Cu -0.06 -2.92 -1.18; Cu 2.92 0.06 1.19; Cu -0.06 -2.92 1.19; Cu 0.00 2.98 -1.18; Cu -2.98 0.00 -1.18; Cu 0.00 2.98 1.19; Cu -2.98 0.00 1.19"}, "the highest saddle, in r²SCAN": {"on a hop in which": "the guest moves 2.54 Å", "guest's nearest atoms' distances, Å": {"Cu": [2.46, 2.46, 3.18, 3.19], "Al": [2.78, 2.78, 2.79, 2.79]}, "guest's Bader charge, e": 1.18, "guest's Bader volume, Å³": 13.2, "guest's moment, μB": 0.83, "relaxation volume, Å³": -3.4, "atoms around the guest (x y z from it, Å)": "Cu 1.73 1.74 0.01; Cu -1.74 -1.74 0.01; Al 2.46 -0.49 -1.20; Al 0.49 -2.46 -1.20; Al -0.50 2.46 1.21; Al -2.47 0.50 1.21; Cu 1.51 1.54 -2.34; Cu -1.54 -1.52 -2.34; Cu 1.53 1.52 2.35; Cu -1.53 -1.54 2.36; Al 2.23 -2.24 1.17; Al -2.26 2.25 -1.16; Al 0.45 -0.46 -3.39; Al -0.47 0.46 3.40"}, "path": {"about": "Energies here are r²SCAN's with the quicker settings, over form A, which is the lowest with the final ones. These hops can be repeated without end, and each round advances the guest by 2.4 Å along [0 0 1] on average.", "forms": {"A": {"energy, eV": 0.0, "form": "The guest lies off the sites, 1.31 Å from the nearest. Empty sites: Al (1.3 Å from the guest), Al (1.4 Å from the guest)."}, "B": {"energy, eV": 0.59, "form": "The guest lies off the sites, 0.71 Å from the nearest. Empty or shared sites: Al (0.7 Å from the guest), Al (2.0 Å from the guest), Al (4.3 Å from the guest). An atom of Al (2.7 Å from the guest) lies off the sites, 2.4 Å from an atom of Cu."}, "C": {"energy, eV": 0.73, "form": "The guest is on a site of Al, 0.16 Å from its centre. Empty site: Al (5.5 Å from the guest)."}, "D": {"energy, eV": 0.76, "form": "The guest is on a site of Al, 0.17 Å from its centre. Empty site: Al (4.8 Å from the guest)."}, "E": {"energy, eV": 0.79, "form": "The guest is on a site of Al, 0.16 Å from its centre. Empty site: Al (2.7 Å from the guest)."}}, "hops": [{"from": "A", "to": "B", "in which": "an atom of Al moves 1.98 Å", "top, eV": 0.67}, {"from": "B", "to": "C", "in which": "an atom of Al moves 2.61 Å", "top, eV": 1.22}, {"from": "C", "to": "D", "in which": "an atom of Al moves 2.7 Å", "top, eV": 1.29}, {"from": "D", "to": "E", "in which": "an atom of Al moves 2.67 Å", "top, eV": 1.39}, {"from": "E", "to": "E", "in which": "the guest moves 2.54 Å", "top, eV": 1.47}, {"from": "E", "to": "D", "in which": "an atom of Al moves 2.67 Å", "top, eV": 1.39}, {"from": "D", "to": "C", "in which": "an atom of Al moves 2.7 Å", "top, eV": 1.29}, {"from": "C", "to": "B", "in which": "an atom of Al moves 2.61 Å", "top, eV": 1.22}, {"from": "B", "to": "A", "in which": "an atom of Al moves 1.98 Å", "top, eV": 0.67}]}, "run_times": ["r²SCAN relaxation of the perfect supercell, in our DFT code (96 atoms): 31 s on 16 vCPUs (AMD EPYC).", "r²SCAN single points at the full cutoff, on the fine mesh with a search for lower electronic states, and on the coarse mesh, in our DFT code, 8 runs (95 to 96 atoms): 381 to 1,427 s each on 16 vCPUs (AMD EPYC, Intel Xeon).", "single points in PBEsol, RPBE, optB86b-vdW, in our DFT code, 4 runs (95 to 96 atoms): 53 to 2,832 s each on 8 vCPUs (AMD EPYC).", "relaxations of a reference crystal or molecule in each functional, in our DFT code, 8 runs (1 to 6 atoms): 5 to 119 s each on 8 vCPUs (AMD EPYC).", "a search for forms and paths with the learned potential PET-MAD-S 1.6, which only proposes structures (95 atoms): 821 s on 8 vCPUs (AMD EPYC).", "a stretch of the search for the lowest path, which is many r²SCAN relaxations and elastic bands, in our DFT code, 4 runs (95 atoms): 401 to 3,512 s each on 16 vCPUs (AMD EPYC, Intel Xeon).", "a search for single sites' forms with the learned potential PET-MAD-S 1.6, which only proposes structures, 2 runs (95 to 96 atoms): 130 to 171 s each on 4 vCPUs (AMD EPYC, Intel Xeon).", "r²SCAN relaxations of one site, in our DFT code, 2 runs (95 to 96 atoms): 47 to 214 s each on 8 vCPUs (AMD EPYC)."]}